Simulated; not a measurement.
{"formula": "AlP", "space_group": "F-43m", "property": "Seebeck coefficient against doping and temperature", "of": {"carriers": "holes"}, "method": {"name": "Boltzmann equation at a constant relaxation time, on HSE06's bands with spin–orbit coupling, as our own script fitted them to its levels and r²SCAN's", "program": "The DFT code and BoltzTraP2 26.3.1", "known_error": "In our only tests with gaps over 1 eV in r²SCAN, on three oxides and TiCoSb, whose gaps reach 2.2 eV, it fell short of all 14 measured coefficients, typically by a third."}, "notes": ["BoltzTraP2 interpolated the bands from 248 k-points that symmetry leaves distinct, and misses further points near the edges by about 1 meV.", "Each mass is that of one parabolic band with as many holes and the same conductivity or Seebeck coefficient.", "While one sign of carrier conducts, the coefficient depends on how the relaxation time changes with energy, and not on its length. The second set of values has scattering in proportion to the density of states, which in doped crystals missed measurements by more, nearly always falling short, and sometimes had the wrong sign.", "Doping only moves the Fermi level in the static crystal's bands, which is crude at 10²¹ per cm³. Phonon drag and polarons are left out, and whether the crystal can be so doped or so heated isn't calculated.", "The remaining notes are on the crystal's structure and ground state.", "The gap in r²SCAN is typically 20 to 30% too narrow, by our tests."], "caution": "Some of these results are doubtful; see the notes after them.", "structure": {"cell": {"a": 5.479}, "sites": [["Al", "4a", 0, 0, 0], ["P", "4c", 0.25, 0.25, 0.25]], "relaxed_in": "r²SCAN", "starting_structure": "a measured one from the Crystallography Open Database"}, "values": {"net_doping_per_cm3": [1e+18, 1e+19, 1e+20, 1e+21], "seebeck_coefficient_microvolt_per_K": {"300 K": [586, 390, 205, 64], "600 K": [683, 485, 290, 116], "900 K": [735, 537, 340, 156]}, "seebeck_coefficient_with_scattering_by_density_of_states_microvolt_per_K": {"300 K": [505, 312, 148, 45], "600 K": [624, 426, 238, 84], "900 K": [683, 485, 290, 117]}, "conductivity_over_relaxation_time_1e18_per_ohm_m_s": {"300 K": [0.042, 0.42, 4.2, 43], "600 K": [0.042, 0.42, 4.3, 43], "900 K": [0.042, 0.42, 4.2, 42]}, "fermi_level_below_the_valence_band_top_eV": {"300 K": [-0.1, -0.04, 0.03, 0.18], "600 K": [-0.27, -0.15, -0.02, 0.17], "900 K": [-0.45, -0.28, -0.09, 0.14]}, "conductivity_mass_in_electron_masses": {"300 K": [0.68, 0.68, 0.67, 0.65], "600 K": [0.66, 0.66, 0.66, 0.66], "900 K": [0.67, 0.67, 0.67, 0.67]}, "seebeck_mass_in_electron_masses": {"300 K": [2.1, 2.1, 2.2, 2.2], "600 K": [2.2, 2.2, 2.2, 2.2], "900 K": [2.2, 2.2, 2.2, 2.1]}, "highest_power_factor_over_relaxation_time_1e10_W_per_m_K2_s": {"300 K": 21, "600 K": 58, "900 K": 100}, "doping_at_that_power_factor_per_cm3": {"300 K": 3e+20, "600 K": 7e+20, "900 K": 1e+21}, "seebeck_coefficient_at_that_power_factor_microvolt_per_K": {"300 K": 124, "600 K": 139, "900 K": 156}, "gap_of_these_bands_eV": 2.27}, "ground_state": {"method": "r²SCAN", "program": "dft", "energy_above_hull_meV_per_atom": 0, "magnetic_order": "none"}, "notes_on_the_results": {"notes": ["The bands are r²SCAN's, corrected by a fit to HSE06's own levels at 58 k-points. Near the edges the fit misses a point that is left out of it by about 1 meV, on average.", "The bands have a gap of 2.27 eV, against a gap of 1.91 eV in r²SCAN with spin–orbit coupling.", "Within 0.3 eV of their top, the valence bands have maxima at Γ (one valley, shared by 2 bands) and at Γ (one valley, 0.07 eV lower).", "The highest power factor is sought among the dopings of 10¹⁷ to 10²¹ per cm³ that give the coefficient the carriers' own sign, and leave the Fermi level within 0.5 eV of the gap. At 900 K it is still rising at one of those limits."]}, "run_times": {"this_property": ["r²SCAN+SOC single point with band energies, 5 runs (2 atoms, 6×6×6 k-mesh): from 4 s (bands at 6 k-points) to 7 s (bands at 124 k-points) on 4 vCPUs, summing to 26 s.", "Gaussian-process model of a hybrid's correction to the bands, 3 runs: 1 to 2 s each on 4 vCPUs (AMD EPYC), summing to 5 s.", "HSE06+SOC single point with band energies, 2 runs (2 atoms, 5×5×5 k-mesh, light settings): 24 s (bands at 20 k-points) and 74 s (bands at 28 k-points) on 16 vCPUs (AMD EPYC).", "BoltzTraP2, band interpolation and Boltzmann transport (2 atoms, 10 bands, 248 irreducible k-points): 33 s on 4 vCPUs (AMD EPYC).", "BoltzTraP2, band interpolation and search for valleys (2 atoms, 10 bands, 248 irreducible k-points): 44 s on 4 vCPUs (AMD EPYC).", "Together these used 33 vCPU-minutes."]}}